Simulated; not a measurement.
{"title": "Diffusion of Mo through NbC, by Nb vacancies", "series": ["Guests in NbC, on the Nb site", "Mo in conducting carbides, on a metal's site"], "method": "Plane-wave PAW DFT in our DFT code, in a neutral periodic cell of the ideal crystal, of fixed size, at 0 K, with no zero-point energy or spin–orbit coupling. The learned potential PET-OMat-S 1.0 proposed starting structures, and gives none of the values. r²SCAN relaxed them with quicker settings: a 2×2×2 k-mesh, a smearing of 0.2 eV, coarser grids, larger cores for a host's late metals, and plane waves that fade out around 390 eV. r²SCAN's energies are single points at those structures, on a 5×5×5 mesh (interpolated from a coarser one) with that cutoff at 450 eV and a search for lower electronic and magnetic states, and are extrapolated from a smearing of 0.1 eV to none. PBEsol, RPBE and optB86b-vdW gave single points on the coarse mesh, with spin only where r²SCAN has moments and with those structures stretched to each one's own lattice, and take r²SCAN's correction for the mesh. HSE06 did likewise at r²SCAN's lattice, for r²SCAN's lowest form and highest saddle alone, though a hybrid on so coarse a mesh is unreliable in a conductor.", "search": "The potential found 19 forms and tried 114 paths between them. r²SCAN then made 19 relaxations, screened the saddles that could matter by single points, and made 8 climbing-image elastic bands, from bent starts. No saddle's vibrations were calculated. The search allows one vacancy, within 5.8 Å of the guest, and at most one host atom on a wrong site, so it leaves out clusters of vacancies. This is diffusion through the perfect lattice, while in a real film grain boundaries are often much faster.", "definitions": "The migration barrier is the highest saddle of the lowest path found on which the guest can travel without end, over the defect's lowest form. The pair has to travel as a whole, so the vacancy must also get round the guest, or leave it and come back. A binding energy is positive where the two attract. The activation energies are the highest saddle over the lone guest on its site, with and without the cost of making the vacancy, and hold at low temperature while few guests are paired. But where a vacancy costs less than the binding energy, most guests on these sites are paired in equilibrium, so the one with equilibrium vacancies counts from the pair, and equals the migration barrier. Clusters aren't allowed for. A guest that prefers another sort of site has to pay that difference too. A removed host atom goes to a reservoir at either of two limits. Each is where the host meets that pure element (body-centred cubic Nb; diamond) or, if that comes first, where the other element's vacancies cost nothing. Each method has its own limits, which are named as in r²SCAN. These are outer bounds, which ignore antisites, the host's other compounds and any that the guest would form. A relaxation volume is by how much the defect would swell a free crystal, and directions are on the conventional cell's three axes.", "known_errors": "Against measurements, the main method's activation energies with equilibrium vacancies, taken at a pure element's chemical potential or midway between the two and not at these records' narrower limits, were 51% off on average (2.25 eV, and at worst 101% too high, for Mo in MoSi₂) for 10 cases in TiC, ZrC, NbC, NiAl, MoSi₂, TiSi₂, CoSi₂ and TiN, and 9 were too high. That misses our mark for the values. The other functionals erred alike. The cell's size and the search's limits explain a part. The rest, which wasn't tested, is probably that real samples are off stoichiometry, and diffuse by clusters of defects or along boundaries. So diffusion in a real film may be many decades faster. The barrier wasn't checked apart from the other terms. In tests, a final mesh 1.6 times as dense moved 9 barriers by 0.01 eV on average (0.4% of their size, and 0.03 eV at most), and 21 vacancies' formation energies by 0.03 eV on average (1.4% of their size, and 0.13 eV at most). Cells of twice the size moved 14 barriers by 0.09 eV on average (3.0% of their size, and 0.39 eV at most), and 12 vacancies' formation energies by 0.07 eV on average (2.3% of their size, and 0.29 eV at most). VASP in our DFT code's place moved 7 barriers by 0.01 eV on average (0.3% of their size, and 0.02 eV at most), and 4 vacancies' formation energies by 0.01 eV on average (0.3% of their size, and 0.02 eV at most). The search can miss a lower path or form. Of 53 routes that a test searched again, twice as hard and with other potentials, 4 ended with a saddle or a resting form over 0.1 eV lower, and 2 with one that much higher, by up to 23% of the barrier. Binding energies are less sure in proportion. The denser mesh moved 7 of them by 0.03 eV on average (9% of their size, and 0.06 eV at most), and the larger cells moved 10 by 0.04 eV (10%, and 0.14 eV at most).", "host": {"name": "NbC", "structure": "rock salt", "space_group": "Fm-3m (225)", "r²SCAN lattice constants, Å": [4.482, 4.482, 4.482], "r²SCAN bulk modulus, GPa": 311, "supercell": "128 sites, at least 12.68 Å from their images", "formation energy, eV per atom": {"r²SCAN": -0.69, "PBEsol": -0.63, "RPBE": -0.61, "optB86b-vdW": -0.65}, "r²SCAN mean Bader charges, e": {"Nb": 1.85, "C": -1.85}, "r²SCAN chemical potentials, in eV from the pure elements'": {"Nb-rich (where C vacancies cost nothing)": {"Nb": -1.32, "C": -0.06}, "C-rich": {"Nb": -1.38, "C": 0.0}}}, "values": {"migration barrier, eV": {"r²SCAN": 4.52, "PBEsol": 4.9, "RPBE": 4.43, "optB86b-vdW": 4.72, "HSE06": 4.53}, "vacancy's formation energy, eV": {"against pure Nb": {"r²SCAN": 4.43, "PBEsol": 4.94, "RPBE": 4.22, "optB86b-vdW": 4.68}, "Nb-rich (where C vacancies cost nothing)": {"r²SCAN": 3.11, "optB86b-vdW": 3.5}, "C-rich": {"r²SCAN": 3.04, "optB86b-vdW": 3.38}}, "activation energy with equilibrium vacancies, eV": {"Nb-rich (where C vacancies cost nothing)": {"r²SCAN": 7.5, "optB86b-vdW": 8.11}, "C-rich": {"r²SCAN": 7.43, "optB86b-vdW": 7.98}}, "binding energy of the lowest pair, eV": {"r²SCAN": 0.13, "PBEsol": 0.12, "RPBE": 0.13, "optB86b-vdW": 0.12}, "activation energy at a fixed concentration of vacancies, eV": {"r²SCAN": 4.39, "PBEsol": 4.78, "RPBE": 4.3, "optB86b-vdW": 4.6}, "r²SCAN binding energy of a pair 5.49 Å apart, partly with the quicker settings, eV": 0.01, "the path's highest hop that moves the guest": {"in which": "the guest moves 2.85 Å", "its top over the lowest pair, eV": {"r²SCAN": 4.32, "PBEsol": 4.63, "RPBE": 4.18, "optB86b-vdW": 4.45}}, "directions": "That barrier is for travel in all three dimensions.", "agreement": "r²SCAN, PBEsol, RPBE and optB86b-vdW put the migration barrier from 4.43 to 4.90 eV, a spread of 10% of r²SCAN's value."}, "rates": {"about": "Each is log₁₀ of a rate in s⁻¹, as ν exp(−E/kT) with that functional's energy. ν is 4.9 THz, the frequency in a sine-shaped well of the limiting hop's r²SCAN height, length and mass. That leaves out the entropy and the number of equivalent hops, which can add two or more decades, and an error of 0.1 eV is 0.75 decades at 400 °C.", "one pair's passages over the highest saddle": {"100 °C": {"r²SCAN": -48.4, "PBEsol": -53.4, "RPBE": -47.1, "optB86b-vdW": -51.1}, "400 °C": {"r²SCAN": -21.2, "PBEsol": -24.0, "RPBE": -20.5, "optB86b-vdW": -22.7}, "800 °C": {"r²SCAN": -8.6, "PBEsol": -10.3, "RPBE": -8.1, "optB86b-vdW": -9.5}}}, "the lowest form, in r²SCAN": {"form": "The guest is on a site of Nb, 0.13 Å from its centre. Empty site: Nb (4.6 Å from the guest).", "guest's nearest atoms' distances, Å": {"C": [2.15, 2.18, 2.21, 2.26, 2.27, 2.33]}, "guest's Bader charge, e": 1.42, "guest's Bader volume, Å³": 11.6, "guest's moment, μB": 0.0, "relaxation volume, Å³": -4.6, "atoms around the guest (x y z from it, Å)": "C 0.10 2.15 0.03; C -2.18 -0.10 0.03; C 0.09 -0.09 -2.20; C 0.09 -0.10 2.26; C 2.27 -0.10 0.03; C 0.09 -2.32 0.03; Nb -2.14 2.11 0.04; Nb -2.14 -0.10 -2.18; Nb 0.09 2.13 -2.21; Nb -2.13 -0.09 2.24; Nb 0.08 2.15 2.28; Nb -2.14 -2.31 0.03; Nb 2.38 2.08 0.03; Nb 2.37 -0.10 -2.14; Nb 0.10 -2.33 -2.20; Nb 2.35 -0.09 2.19; Nb 0.09 -2.35 2.27; Nb 2.36 -2.27 0.02"}, "the highest saddle, in r²SCAN": {"on a hop in which": "an atom of Nb moves 3.02 Å", "that atom's nearest atoms' distances, Å": {"C": [1.96, 2.0, 2.19, 2.21]}, "guest's nearest atoms' distances, Å": {"C": [2.07, 2.1, 2.11, 2.34, 2.35, 2.5], "Nb": [2.67]}, "guest's Bader charge, e": 1.35, "guest's Bader volume, Å³": 11.5, "guest's moment, μB": 0.0, "relaxation volume, Å³": 3.5, "atoms around the guest (x y z from it, Å)": "C 0.18 -2.06 -0.18; C -2.08 0.19 -0.18; C 0.18 0.19 2.09; C 0.30 0.29 -2.30; C 2.31 0.27 -0.29; C -0.06 2.50 0.05; Nb 1.30 1.96 -1.26; Nb -2.05 0.17 2.06; Nb 0.19 -2.06 2.08; Nb -2.09 -2.09 -0.19; Nb 2.44 -1.98 -0.19; Nb 0.19 -2.00 -2.44; Nb 2.42 0.28 2.03; Nb -2.03 0.29 -2.42; Nb 0.22 2.45 2.10; Nb -2.11 2.48 -0.22"}, "path": {"about": "Energies here are r²SCAN's with the quicker settings, over form A, which is the lowest with the final ones. These hops can be repeated without end, and each round advances the guest by 1.58 Å along [1 0 1] on average.", "forms": {"A": {"energy, eV": 0.0, "form": "The guest is on a site of Nb, 0.13 Å from its centre. Empty site: Nb (4.6 Å from the guest)."}, "B": {"energy, eV": 0.05, "form": "The guest is on a site of Nb, 0.16 Å from its centre. Empty site: Nb (3.0 Å from the guest)."}}, "hops": [{"from": "B", "to": "B", "in which": "an atom of Nb moves 3.02 Å", "top, eV": 4.36}, {"from": "B", "to": "B", "in which": "the guest moves 2.85 Å", "top, eV": 4.19}]}, "notes_on_the_results": {"doubts": ["In PBEsol and RPBE, unlike r²SCAN, this ideal crystal would gain by forming vacancies or its elements at any chemical potentials, so they have no values at the limits. In PBEsol that may come only from a slight distortion of the perfect supercell."]}, "run_times": ["r²SCAN relaxation of the perfect supercell, in our DFT code (128 atoms): 99 s on 16 vCPUs (AMD EPYC).", "r²SCAN single points at the full cutoff, on the fine mesh with a search for lower electronic states, and on the coarse mesh, in our DFT code, 7 runs (127 to 128 atoms): 516 to 3,063 s each on 16 vCPUs (AMD EPYC, Intel Xeon).", "single points in PBEsol, RPBE, optB86b-vdW, in our DFT code, 4 runs (127 to 128 atoms): 107 to 694 s each on 8 vCPUs (AMD EPYC, Intel Xeon).", "relaxations of a reference crystal or molecule in each functional, in our DFT code, 8 runs (1 to 8 atoms): 4 to 13 s each on 8 vCPUs (AMD EPYC).", "a search for forms and paths with the learned potential PET-OMat-S 1.0, which only proposes structures (127 atoms): 1,145 s on 8 vCPUs (AMD EPYC).", "a stretch of the search for the lowest path, which is many r²SCAN relaxations and elastic bands, in our DFT code, 3 runs (127 atoms): 1,479 to 3,843 s each on 16 vCPUs (AMD EPYC 9755, Intel Xeon).", "single points in HSE06, in our DFT code (127 atoms): 46 s on one H100.", "a search for single sites' forms with the learned potential PET-OMat-S 1.0, which only proposes structures, 2 runs (127 to 128 atoms): 66 to 439 s each on 4 vCPUs (AMD EPYC).", "r²SCAN relaxations of one site, in our DFT code, 2 runs (127 to 128 atoms): 293 to 807 s each on 8 vCPUs (AMD EPYC)."]}